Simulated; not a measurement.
{"formula": "URh2Ge2", "space_group": "I4/mmm", "property": "altermagnetism and spin splitting", "method": {"name": "r²SCAN", "program": "dft", "known_error": "Its classing of a given order agreed with a second analysis for all 137 antiferromagnets in our tests, so it is as sure as the calculated order and structure."}, "notes": ["These values belong to the calculated collinear order, which may well not be the real one, and another order would have others.", "In the calculated order, spins are opposed in all of the U–U pairs at 4.15 Å and in none at 5.87 Å. The real crystal's pattern can be another.", "The values leave out spin–orbit coupling.", "The remaining notes are on the crystal's structure and ground state.", "A partly filled 5f shell has several states in r²SCAN, and a calculation can end in one that is up to 0.1 eV per atom above the lowest, with another gap and another ranking of the magnetic orders. In our tests, r²SCAN's volumes for metals with moments on uranium ran from 4% too small to 7% too large.", "The moments on uranium are the spins alone, without the orbital moment, which opposes the spin and is usually as large or larger. The real moments on uranium, and their order, may be quite different, and in many such metals they vanish.", "DFT can miss strong correlation in the 5f bands of uranium, so the real states at the Fermi level may be quite different.", "r²SCAN can give a metal moments that are too large, or that the real one lacks, and can choose the wrong order."], "structure": {"cell": {"a": 4.153, "c": 10.256}, "sites": [["U", "2a", 0, 0, 0], ["Rh", "4d", 0, 0.5, 0.25], ["Ge", "4e", 0, 0, 0.3785]], "relaxed_in": "r²SCAN", "starting_structure": "a calculated one from the Materials Project"}, "values": {"is_altermagnet": false, "largest_spin_moment_within_a_sphere_μB": 2.49}, "ground_state": {"method": "r²SCAN", "program": "dft", "energy_above_hull_meV_per_atom": 0, "magnetic_order": "antiferromagnetic"}, "notes_on_the_results": {"notes": ["It isn't an altermagnet, since a translation takes one spin's atoms to the other's, which makes the two spins' bands the same at every k-point. None of the orders that were searched is one."]}}